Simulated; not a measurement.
{"formula": "Ca3IrO6", "space_group": "R-3", "property": "magnetic ordering temperature, exchange couplings and magnons", "method": {"name": "r²SCAN fit to collinear orders' energies, with a classical Monte Carlo", "program": "The DFT code and UppASD 6.0.2", "known_error": "On insulators in our tests, it came within a quarter of the measured ordering temperature for 8 of 17, and was mostly too high."}, "notes": ["The couplings are from the energies of collinear orders, with the relaxed crystal held. 13 runs were made, in cells of up to 40 atoms. The k-meshes have 18 to 54 points.", "The Curie–Weiss temperature is much rougher than an ordering temperature, and can have the wrong sign where couplings compete.", "A coupling's neighbours are the number of such pairs that an atom of its first site has, on average.", "With the same couplings, quantum spins S would have mean-field and Curie–Weiss temperatures (S + 1)/S times as large as these classical ones.", "An element's sites are numbered as they come in the structure.", "The values leave out spin–orbit coupling.", "The remaining notes are on the crystal's structure and ground state.", "With spin–orbit coupling a gap in r²SCAN is usually too narrow, so it needn't be nearer the real one than the gap without.", "The magnetic orders were compared without spin–orbit coupling, which is strong on Ir, and can change which is lowest.", "r²SCAN can choose the wrong magnetic order, or give one to a crystal that really has none."], "caution": "The crystal's structure or ground state is in some doubt; see the notes after the results.", "values": {"curie_temperature_K": 43, "mean_field_temperature_K": 64, "curie_weiss_temperature_K": -112, "model_keeps_the_order": true, "magnon_bandwidth_meV": 13, "mean_spins_with_what_they_induce_μB": {"Ir1": 3.0, "Ir2": 3.0}, "chief_couplings": [{"pair": "Ir1–Ir2", "distance_Å": 5.46, "neighbours": 2, "spins": "opposed", "J_meV": -1.14}, {"pair": "Ir1–Ir2", "distance_Å": 5.7, "neighbours": 6, "spins": "opposed", "J_meV": -3.43}, {"pair": "Ir1–Ir1", "distance_Å": 6.52, "neighbours": 6, "spins": "parallel", "J_meV": -1.01}, {"pair": "Ir2–Ir2", "distance_Å": 6.52, "neighbours": 6, "spins": "parallel", "J_meV": -1.06}]}, "structure": {"cell": {"a": 9.362, "c": 10.914}, "sites": [["Ca", "18f", 0.042, 0.2697, 0.204], ["Ir", "3a", 0, 0, 0], ["Ir", "3b", 0, 0, 0.5], ["O", "18f", 0.027, 0.1786, 0.8956], ["O", "18f", 0.027, 0.1861, 0.4035]], "relaxed_in": "r²SCAN", "starting_structure": "a calculated one from the Open Quantum Materials Database"}, "ground_state": {"method": "r²SCAN", "program": "dft", "energy_above_hull_meV_per_atom": 0, "magnetic_order": "ferrimagnetic"}, "notes_on_the_results": {"notes": ["They are fitted to E = −Σ J e·e over pairs of unit vectors, so a positive J favours parallel spins. There are 6 couplings, out to 9.1 Å, which take in those of longer bonds. Of the couplings, 2 are too small to tell from none, and taken as none. The fit misses the energies by 0.09 meV per spin, where those energies span 23 meV per spin.", "All of one atom's couplings add up to: Ir1 +16.8, Ir2 +16.5 meV. In such a sum each counts as positive where it favours this order. In the model, parallel spins lie 23 meV per spin above this order, with the structure held.", "In the model this order is stable against every small turn, so no spiral, canting or other order lies lower.", "The magnons are from linear spin-wave theory without anisotropy, and long waves travel at 7.0 km/s in the fastest direction and 3.5 in the slowest.", "The remaining notes are on the crystal's structure and ground state.", "Its opposed Ir moments are equal, as in an antiferromagnet, and it counts as ferrimagnetic only because no symmetry relates their sites.", "Without a U, the gap in r²SCAN of a compound with moments on an open d shell can be several times too narrow."]}, "run_times": {"this_property": ["r²SCAN single point, 2 runs (20 atoms, 54 k-points, spin-polarised): 44 to 48 s each on 4 vCPUs (Intel Xeon).", "r²SCAN single point, 11 runs (40 atoms, spin-polarised): from 18 s to 47 s (both of those: 3×3×3 k-mesh) on 16 vCPUs, summing to 5.6 min.", "UppASD, classical Heisenberg Monte Carlo temperature scan with the model's ground state and spin waves (2 spins and 14 couplings per cell, supercells of some thousands of spins): 19 s on 16 vCPUs (AMD EPYC).", "Together these used 1.7 vCPU-hours."]}}